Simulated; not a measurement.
{"title": "SiH₂Cl₂(g) → SiH₂Cl* + Cl*, at the two atoms of one dimer (bare Si and bare Si) on otherwise H-covered Si(001)-2×1, with one Ge atom in the nearest like top site that isn't bonded to the site", "sort": "dissociative adsorption", "process": "epitaxy on Si from the vapour, or its doping, pretreatment or contamination", "equation": "SiH₂Cl₂(g) → SiH₂Cl* + Cl*", "surface": "H-covered Si(001)-2×1, with one Ge atom in the nearest like top site that isn't bonded to the site: rows of dimers, eight to a cell. Each dangling bond bears H, except at the reacting site. The site is the two atoms of one dimer (Si and Si), which are bare. What it costs to uncover a site isn't counted. In the equation, * marks a group on the surface.", "molecules": ["dichlorosilane"], "series": [{"series": "dissociative adsorption, as a guest atom changes (reaction: SiH₂Cl₂(g) → SiH₂Cl* + Cl*; crystal: Si; face: (001)-2×1; cover of the other sites: H; at the two atoms of one dimer (bare Si and bare Si))", "what_changes": "a guest atom", "here": "with one Ge atom in the nearest like top site that isn't bonded to the site"}, {"series": "dissociative adsorption, as the reaction changes (crystal: Si; face: (001)-2×1; cover of the other sites: H; a guest atom: with one Ge atom in the nearest like top site that isn't bonded to the site; at the two atoms of one dimer (bare Si and bare Si))", "what_changes": "the reaction", "here": "SiH₂Cl₂(g) → SiH₂Cl* + Cl*"}], "method": {"slab": "The slab has 7 atomic layers, and was built at the bulk's r²SCAN+rVV10 lattice constants. Its lowest two layers are held, as is the underside's ending of H. The top's reconstruction and cover were chosen, and weren't tested against others. For this record DFT relaxed all but the 64 held atoms of the slab's 158 (GeSi₁₁₁H₄₆), in a periodic cell of 15.37 by 15.37 Å at 90° (2.36 nm²) that is 27.5 Å high.", "dft": "Plane-wave PAW DFT in our DFT code, with a cutoff of 510 eV (around which the plane waves fade out), the single k-point (0.25, 0.25), Gaussian smearing of 0.02 eV and a dipole correction. Each gas is one molecule in a box, at the same cutoff. Structures were converged on r²SCAN+rVV10's own forces, to 0.03 eV/Å unless a doubt says otherwise, by our optimiser, in which a learned potential only chooses the next point. Each energy is then a single point with a search for lower electronic states, magnetic ones included. The values in HSE06-D3(BJ), rev-vdW-DF2 and RPBE are such single points on r²SCAN+rVV10's structures, and not those methods' own minima or saddles. RPBE has no dispersion term, so can put a state that dispersion binds, as it does a large adsorbed molecule, far too high.", "search": "Paths were searched with the potential PET-MAD (PET-MAD-S 1.6, learned from r²SCAN without spin), with D3(BJ) added. From 2 choices of reacting atoms it relaxed 111 poses with the bonds half made, tried to climb from 16 of them to saddles, and drove the bonds from 10 other starts, and found 10 paths, repeats included. 2 of the lowest paths were then tried in DFT. The record gives one that runs downhill from the gas if there is one, and otherwise the lowest, preferring those without side reactions. Each saddle has a negative curvature in DFT, and was followed down on both sides. A lower path, or another reaction altogether, may exist. Any barrier between the gas and the path's start wasn't searched for in DFT.", "clusters": "A value “on a cluster” is the slab's in HSE06-D3(BJ), plus the named method's less HSE06-D3(BJ)'s on H14Cl2Si10, which is cut from each structure around the reacting atoms, with H on its 12 cut bonds. A gas is its own cluster. Those runs are our DFT code's, all-electron and scalar-relativistic, with the functionals in x2c-TZVPPall with added diffuse functions, and with no counterpoise correction. CCSD(T) is on restricted Hartree–Fock orbitals, with a frozen core and frozen natural orbitals, in x2c-TZVPPall, and MP2 adds the step to x2c-QZVPPall with diffuse functions, without extrapolating. Whatever the cluster leaves out, such as most of a molecule's binding by dispersion, stays the hybrid's. As a test of the cut, the change from r²SCAN+rVV10 to HSE06-D3(BJ) in the reaction energy differs by 0.06 eV between cluster and slab, or 2% of that value.", "zero_point_terms": "They are harmonic, from the vibrations of 11 atoms at and around the reacting bonds, with all the others held. Each is for r²SCAN+rVV10's own states, and needn't suit a method whose value is between others.", "warnings": "The optimiser's points go through the program's interface for dynamics, which can warn of a trajectory's energy whenever the search jumps to an unrelated structure. A real change of electronic state at a given structure shows against its single point, and is then listed as a doubt."}, "known_errors": ["This sort of step missed our check against measurements. Against 3 measured activation energies of hydrides' and HCl's sticking on Si(001) and Ge(001), with zero-point terms added and the lowest of our mechanisms for each, r²SCAN+rVV10 was off by 0.33 eV on average (98% of their mean size), and too low in each. On the same structures the error was 0.26 eV (77%) in HSE06-D3(BJ), 0.21 eV (62%) in rev-vdW-DF2, 0.19 eV (57%) in RPBE. An apparent activation energy of sticking is only a rough measure of the saddle's energy from the gas.", "In 94 random steps of this kind, a second search with two to four times the tries found a path more than 0.1 eV lower, or one with no barrier, in 6, where barriers averaged 1.0 eV. Six slower ones hadn't ended, and neither search can find a mechanism that wasn't among its routes.", "On our structures, mostly of non-metals, VASP's single points repeated 133 of r²SCAN+rVV10's barriers to 0.008 eV on average (1% of their mean size), and 159 reaction energies to 0.012 eV (1%). A finer k-mesh moved such values by under 0.01 eV on average (under 1%), and by 0.17 eV at most.", "Energies are electronic ones, extrapolated to no smearing, with no zero-point, thermal or entropy terms and no spin–orbit coupling. They hold for this slab and coverage, and the slab's size wasn't varied for this case."], "reacting_bonds": {"site_and_mechanism": "SiH₂Cl goes to a surface Si atom and Cl to the other", "bonds_to_form": ["Si159–Si12", "Cl160–Si11"], "bonds_to_break": ["Si159–Cl160"]}, "outcome": "One saddle was found on the path.", "values": [{"quantity": "barrier", "definition": "The energy of the saddle less that of the path's start.", "eV": {"r²SCAN+rVV10": 0.05, "CCSD(T) on a cluster": 0.12, "HSE06-D3(BJ)": 0.01, "rev-vdW-DF2": 0.08, "RPBE": 0.07, "ωB97M-V on a cluster": 0.1}, "agreement": "The slab's 3 methods with dispersion span 0.07 eV.", "zero_point_term_to_add_eV": {"r²SCAN+rVV10": -0.01}}, {"quantity": "saddle's energy from the gas", "definition": "The energy of the saddle less that of the reactants apart. It's negative where the saddle lies below the gas's level.", "eV": {"r²SCAN+rVV10": -0.34, "CCSD(T) on a cluster": -0.28, "HSE06-D3(BJ)": -0.52, "rev-vdW-DF2": -0.32, "RPBE": 0.19, "ωB97M-V on a cluster": -0.43}, "agreement": "The slab's 3 methods with dispersion agree on the sign, and span 0.20 eV, or 59% of r²SCAN+rVV10's value. RPBE, without dispersion, has the opposite sign to r²SCAN+rVV10.", "zero_point_term_to_add_eV": {"r²SCAN+rVV10": 0.0}}, {"quantity": "reverse barrier", "definition": "The energy of the saddle less that of the path's end.", "eV": {"r²SCAN+rVV10": 1.99, "CCSD(T) on a cluster": 2.07, "HSE06-D3(BJ)": 1.98, "rev-vdW-DF2": 1.86, "RPBE": 1.81, "ωB97M-V on a cluster": 1.98}, "agreement": "The slab's 3 methods with dispersion span 0.13 eV, or 7% of r²SCAN+rVV10's value.", "zero_point_term_to_add_eV": {"r²SCAN+rVV10": -0.02}}, {"quantity": "largest rise", "definition": "Each method's own largest rise from one state to a later one, between the reactants and the products, among the states that it calculated. In r²SCAN+rVV10 it's from the path's start to the saddle.", "eV": {"r²SCAN+rVV10": 0.05, "CCSD(T) on a cluster": 0.12, "HSE06-D3(BJ)": 0.01, "rev-vdW-DF2": 0.08, "RPBE": 0.19, "ωB97M-V on a cluster": 0.1}, "agreement": "The slab's 3 methods with dispersion span 0.07 eV.", "zero_point_term_to_add_eV": {"r²SCAN+rVV10": -0.01}}, {"quantity": "adsorption energy", "definition": "The energy of the path's start less that of the reactants apart. It's negative where the gas binds, before it reacts. Only places near the reacting sites were searched.", "eV": {"r²SCAN+rVV10": -0.39, "CCSD(T) on a cluster": -0.39, "HSE06-D3(BJ)": -0.54, "rev-vdW-DF2": -0.39, "RPBE": 0.13, "ωB97M-V on a cluster": -0.53}, "agreement": "The slab's 3 methods with dispersion agree on the sign, and span 0.15 eV, or 38% of r²SCAN+rVV10's value. RPBE, without dispersion, has the opposite sign to r²SCAN+rVV10.", "zero_point_term_to_add_eV": {"r²SCAN+rVV10": 0.01}}, {"quantity": "reaction energy", "definition": "The energy of the path's end less that of the reactants apart. It's negative where the step releases energy. The product is the minimum in which this path ends, and may not be the lowest.", "eV": {"r²SCAN+rVV10": -2.33, "CCSD(T) on a cluster": -2.35, "HSE06-D3(BJ)": -2.51, "rev-vdW-DF2": -2.17, "RPBE": -1.61, "ωB97M-V on a cluster": -2.41}, "agreement": "The slab's 3 methods with dispersion agree on the sign, and span 0.34 eV, or 15% of r²SCAN+rVV10's value. RPBE, without dispersion, has the same sign as r²SCAN+rVV10.", "zero_point_term_to_add_eV": {"r²SCAN+rVV10": 0.02}}, {"quantity": "reaction energy to the lowest product found", "definition": "The same equation's energy, to the lowest product of a separate search over sites and conformers, which a learned potential proposed and DFT relaxed. No path to that product was calculated. This case's series take this value. Its route or site, before it relaxed: SiH₂Cl goes to a surface Si atom and Cl to the other. In it Si11 is bonded to Si159, Si27, Si23 and Si12; Si12 is bonded to Cl160, Si24, Si28 and Si11; Si159 is bonded to H163, H162, Cl161 and Si11; Cl160 is bonded to Si12.", "eV": {"r²SCAN+rVV10": -2.42, "HSE06-D3(BJ)": -2.61, "rev-vdW-DF2": -2.26, "RPBE": -1.59}, "agreement": "The slab's 3 methods with dispersion agree on the sign, and span 0.35 eV, or 14% of r²SCAN+rVV10's value. RPBE, without dispersion, has the same sign as r²SCAN+rVV10."}], "rate_constants": {"about": "log₁₀ of rates in s⁻¹ over one saddle at one site, by harmonic transition-state theory. Each takes its method's energies, and r²SCAN+rVV10's quantum vibrations of the atoms that the zero-point terms cover, with those under 50 cm⁻¹ raised to that. The spread is that of the methods with dispersion. It isn't the whole error, since tunnelling, other paths, anharmonic motion and the other atoms' entropy are left out. None is given where a barrier is too low for the theory, or from a molecule that the method binds by under 3kT. They haven't been checked against measurements, and aren't rates of growth or etching.", "tables": [{"of": "From the gas over the saddle. It's for a free site and an ideal gas at 1 Torr, and holds while adsorbed molecules mostly desorb again. None is given where they would mostly fill the site.", "rates": [{"celsius": 400, "log10_per_second": {"r²SCAN+rVV10": 3.2, "CCSD(T) on a cluster": 2.7, "HSE06-D3(BJ)": 4.5, "rev-vdW-DF2": 3.0, "RPBE": -0.8, "ωB97M-V on a cluster": 3.8}, "spread_in_decades": 1.8}, {"celsius": 600, "log10_per_second": {"r²SCAN+rVV10": 2.8, "CCSD(T) on a cluster": 2.4, "HSE06-D3(BJ)": 3.8, "rev-vdW-DF2": 2.6, "RPBE": -0.3, "ωB97M-V on a cluster": 3.3}, "spread_in_decades": 1.4}, {"celsius": 800, "log10_per_second": {"r²SCAN+rVV10": 2.6, "CCSD(T) on a cluster": 2.3, "HSE06-D3(BJ)": 3.4, "rev-vdW-DF2": 2.5, "RPBE": 0.1, "ωB97M-V on a cluster": 3.0}, "spread_in_decades": 1.1}, {"celsius": 1000, "log10_per_second": {"r²SCAN+rVV10": 2.5, "CCSD(T) on a cluster": 2.2, "HSE06-D3(BJ)": 3.2, "rev-vdW-DF2": 2.4, "RPBE": 0.4, "ωB97M-V on a cluster": 2.8}, "spread_in_decades": 1.0}]}, {"of": "From the path's start over the saddle. The molecule can desorb instead, so this doesn't rank gases by how readily they react.", "rates": [{"celsius": 400, "log10_per_second": {"r²SCAN+rVV10": 11.5, "CCSD(T) on a cluster": 11.0, "HSE06-D3(BJ)": null, "rev-vdW-DF2": 11.3, "RPBE": null, "ωB97M-V on a cluster": 11.2}}, {"celsius": 600, "log10_per_second": {"r²SCAN+rVV10": 11.6, "CCSD(T) on a cluster": 11.2, "HSE06-D3(BJ)": null, "rev-vdW-DF2": 11.5, "RPBE": null, "ωB97M-V on a cluster": 11.3}}, {"celsius": 800, "log10_per_second": {"r²SCAN+rVV10": 11.7, "CCSD(T) on a cluster": 11.3, "HSE06-D3(BJ)": null, "rev-vdW-DF2": 11.5, "RPBE": null, "ωB97M-V on a cluster": 11.4}}, {"celsius": 1000, "log10_per_second": {"r²SCAN+rVV10": 11.7, "CCSD(T) on a cluster": 11.4, "HSE06-D3(BJ)": null, "rev-vdW-DF2": 11.6, "RPBE": null, "ωB97M-V on a cluster": 11.5}}]}, {"of": "Backwards from the path's end over the saddle.", "rates": [{"celsius": 400, "log10_per_second": {"r²SCAN+rVV10": -2.4, "CCSD(T) on a cluster": -3.0, "HSE06-D3(BJ)": -2.3, "rev-vdW-DF2": -1.4, "RPBE": -1.0, "ωB97M-V on a cluster": -2.3}, "spread_in_decades": 1.6}, {"celsius": 600, "log10_per_second": {"r²SCAN+rVV10": 1.0, "CCSD(T) on a cluster": 0.5, "HSE06-D3(BJ)": 1.1, "rev-vdW-DF2": 1.8, "RPBE": 2.1, "ωB97M-V on a cluster": 1.1}, "spread_in_decades": 1.3}, {"celsius": 800, "log10_per_second": {"r²SCAN+rVV10": 3.2, "CCSD(T) on a cluster": 2.8, "HSE06-D3(BJ)": 3.2, "rev-vdW-DF2": 3.8, "RPBE": 4.0, "ωB97M-V on a cluster": 3.2}, "spread_in_decades": 1.0}, {"celsius": 1000, "log10_per_second": {"r²SCAN+rVV10": 4.6, "CCSD(T) on a cluster": 4.3, "HSE06-D3(BJ)": 4.7, "rev-vdW-DF2": 5.2, "RPBE": 5.4, "ωB97M-V on a cluster": 4.7}, "spread_in_decades": 0.9}]}]}, "notes": ["In the potential, 1 of the 10 paths that were found reached the product with no saddle.", "HSE06-D3(BJ)'s values, and those on a cluster that build on them, are less sure, since the program warned of the surface before the step (dispersion reference change)."], "states": {"about": "All of these are r²SCAN+rVV10's, unless a key names another method. An atom's number is its place in the cell, and a bonded neighbour is any atom within about 1.3 times the sum of the covalent radii, which at a saddle can be a mere contact. Energies count from the surface before the step, with any arriving gas far away. An imaginary wavenumber is from DFT's curvature along a direction that the optimiser's model gave, so its size is a lower limit. Stiff vibrations are the harmonic ones above 1300 cm⁻¹, of the atoms around the reacting bonds alone. Bader's charges are left out where their basins were doubtful, and on a slab with covalent bonds between like atoms, where their signs can mislead. Löwdin's are on another scale, and are too positive by the electrons that their orbitals miss, as their mean shows. A slab's gap and edges are those of the whole thin slab at its k-points, surface states and underside included, so they aren't the material's own. Those points omit Γ, so they can overstate even the slab's gap, and serve only to compare states. Where a molecule has no bound empty level, its LUMO is a state of its box. The dipole is the whole cell's, and is positive where its positive end is on top.", "in_order": [{"state": "the surface before the step", "is": "a minimum", "bonded_neighbours_Å": {"Si11": "Si12 2.30, Si23 2.37, Si27 2.38", "Si12": "Si11 2.30, Si28 2.33, Si24 2.33"}, "loewdin_charges_e": {"Si11": -0.14, "Si12": 0.22, "mean of all atoms": 0.04}, "gap_eV": {"r²SCAN+rVV10": 1.19, "HSE06-D3(BJ)": 1.58}, "band_edges_from_the_vacuum_eV": {"r²SCAN+rVV10": {"highest_filled": -5.16, "lowest_empty": -3.97}, "HSE06-D3(BJ)": {"highest_filled": -5.35, "lowest_empty": -3.77}}, "dipole_e_Å": 0.14}, {"state": "the arriving gas", "is": "a molecule of SiH₂Cl₂", "lengths_Å": {"Si159–Cl160": 2.04}, "stiff_vibrations_per_cm": [2268, 2280], "bonded_neighbours_Å": {"Si159": "H162 1.47, H163 1.47, Cl160 2.04, Cl161 2.04", "Cl160": "Si159 2.04"}, "loewdin_charges_e": {"Si159": 0.97, "Cl160": -0.24, "mean of all atoms": 0.07}, "homo_lumo_gap_eV": {"r²SCAN+rVV10": 7.38, "HSE06-D3(BJ)": 8.03}}, {"state": "the path's start", "is": "a minimum", "energy_eV": -0.39, "lengths_Å": {"Si159–Si12": 3.57, "Cl160–Si11": 2.66, "Si159–Cl160": 2.1}, "stiff_vibrations_per_cm": [2288, 2319], "bonded_neighbours_Å": {"Si11": "Si27 2.33, Si23 2.33, Si12 2.36, Cl160 2.66", "Si12": "Si11 2.36, Si28 2.39, Si24 2.39", "Si159": "H163 1.47, H162 1.47, Cl161 2.04, Cl160 2.10", "Cl160": "Si159 2.10, Si11 2.66"}, "loewdin_charges_e": {"Si11": 0.26, "Si12": -0.23, "Si159": 0.93, "Cl160": -0.14, "mean of all atoms": 0.04}, "gap_eV": {"r²SCAN+rVV10": 1.49, "HSE06-D3(BJ)": 1.91}, "dipole_e_Å": 0.35}, {"state": "the saddle", "is": "a saddle", "energy_eV": -0.34, "lengths_Å": {"Si159–Si12": 3.02, "Cl160–Si11": 2.39, "Si159–Cl160": 2.17}, "angles_deg": {"Cl160–Si159–Si12": 83, "Si159–Cl160–Si11": 101}, "imaginary_wavenumber_per_cm": 60, "stiff_vibrations_per_cm": [2274, 2324], "bonded_neighbours_Å": {"Si11": "Si23 2.34, Si27 2.34, Si12 2.36, Cl160 2.39", "Si12": "Si11 2.36, Si28 2.38, Si24 2.38", "Si159": "H163 1.46, H162 1.47, Cl161 2.08, Cl160 2.17", "Cl160": "Si159 2.17, Si11 2.39"}, "loewdin_charges_e": {"Si11": 0.28, "Si12": -0.22, "Si159": 0.86, "Cl160": -0.08, "mean of all atoms": 0.04}, "gap_eV": {"r²SCAN+rVV10": 1.67, "HSE06-D3(BJ)": 2.1}, "dipole_e_Å": 0.14}, {"state": "the path's end", "is": "a minimum", "energy_eV": -2.33, "lengths_Å": {"Si159–Si12": 2.35, "Cl160–Si11": 2.08, "Si159–Cl160": 4.45}, "stiff_vibrations_per_cm": [2195, 2204], "bonded_neighbours_Å": {"Si11": "Cl160 2.08, Si23 2.35, Si27 2.35, Si12 2.43", "Si12": "Si159 2.35, Si28 2.36, Si24 2.36, Si11 2.43", "Si159": "H162 1.49, H163 1.49, Cl161 2.06, Si12 2.35", "Cl160": "Si11 2.08"}, "loewdin_charges_e": {"Si11": 0.39, "Si12": -0.04, "Si159": 0.64, "Cl160": -0.23, "mean of all atoms": 0.04}, "gap_eV": {"r²SCAN+rVV10": 1.97, "HSE06-D3(BJ)": 2.42}, "dipole_e_Å": -0.07}]}, "structures": {"about": "Positions in Å of the reacting groups and the atoms that hold them, with the vacuum along +z. The slab is periodic in its plane, so two bonded atoms may be printed a cell apart. The minima and saddles are r²SCAN+rVV10's.", "the path's start": "Si11 8.70 7.70 14.64; Si12 10.98 7.69 15.25; Si23 7.80 5.75 13.74; Si24 11.41 5.84 13.81; Si27 7.80 9.65 13.74; Si28 11.41 9.54 13.80; Si159 9.10 7.01 18.21; Cl160 7.51 7.69 17.02; Cl161 8.24 6.41 19.95; H162 9.69 5.84 17.53; H163 9.99 8.14 18.47", "the saddle": "Si11 8.64 7.70 14.70; Si12 10.95 7.69 15.19; Si23 7.79 5.75 13.74; Si24 11.42 5.82 13.80; Si27 7.79 9.66 13.74; Si28 11.42 9.56 13.80; Si159 9.87 7.62 18.00; Cl160 7.95 7.70 16.99; Cl161 9.08 7.56 19.93; H162 10.49 6.30 17.85; H163 10.55 8.92 17.96", "the path's end": "Si11 8.40 7.70 14.96; Si12 10.83 7.69 15.00; Si23 7.80 5.78 13.75; Si24 11.42 5.77 13.76; Si27 7.80 9.62 13.75; Si28 11.42 9.61 13.75; Si159 11.98 7.70 17.04; Cl160 7.54 7.69 16.85; Cl161 10.76 7.73 18.70; H162 12.83 6.48 17.14; H163 12.87 8.89 17.11"}, "run_times": ["relaxations with the learned potential PET-MAD and D3(BJ) (158 atoms): 57 s on 8 vCPUs (AMD EPYC).", "search for the step's paths with the learned potential PET-MAD and D3(BJ) (163 atoms): 1,787 s on 16 vCPUs (AMD EPYC).", "r²SCAN+rVV10 relaxation in our DFT code, with the learned potential PET-MAD choosing the steps, 7 runs (158 to 163 atoms): 65 to 168 s each on 16 vCPUs (AMD EPYC).", "r²SCAN+rVV10 single point in our DFT code, with a search for lower electronic states, 10 runs (158 to 163 atoms): 102 to 217 s each on 16 vCPUs (AMD EPYC).", "r²SCAN+rVV10 relaxation of a molecule in our DFT code, with the learned potential PET-MAD choosing the steps (5 atoms): 17 s on 8 vCPUs (AMD EPYC).", "r²SCAN+rVV10 single point of a molecule in our DFT code, with a search for lower electronic states (5 atoms): 21 s on 8 vCPUs (AMD EPYC).", "r²SCAN+rVV10 search for saddles and their ends in our DFT code, with the learned potential PET-MAD choosing the steps (163 atoms): 692 s on 16 vCPUs (AMD EPYC).", "search for the lowest product with the learned potential PET-MAD and D3(BJ) (163 atoms): 208 s on 16 vCPUs (Intel Xeon).", "rev-vdW-DF2 single point in our DFT code, with a search for lower electronic states, 2 runs (158 to 163 atoms): 66 to 82 s each on 16 vCPUs (AMD EPYC).", "RPBE single point in our DFT code, with a search for lower electronic states, 2 runs (158 to 163 atoms): 54 to 125 s each on 16 vCPUs (AMD EPYC, AMD EPYC 9755).", "HSE06-D3(BJ) single point in our DFT code, with a search for lower electronic states (163 atoms): 25 s on one H100.", "ωB97M-V single point in our DFT code, with a search for lower electronic states (163 atoms): 77 s on one H100.", "rev-vdW-DF2 single point of a molecule in our DFT code, with a search for lower electronic states (5 atoms): 11 s on 8 vCPUs (AMD EPYC).", "RPBE single point of a molecule in our DFT code, with a search for lower electronic states (5 atoms): 7 s on 8 vCPUs (AMD EPYC).", "HSE06-D3(BJ) single point of a molecule in our DFT code, with a search for lower electronic states (5 atoms): 16 s on 8 vCPUs (AMD EPYC).", "HSE06-D3(BJ) single point in our DFT code, with a search for lower electronic states (158 atoms): 22 s on one H200.", "rev-vdW-DF2 single points on 3 structures in our DFT code, with a search for lower electronic states (163 atoms): 199 s on 16 vCPUs (AMD EPYC).", "RPBE single points on 3 structures in our DFT code, with a search for lower electronic states (163 atoms): 233 s on 16 vCPUs (AMD EPYC).", "HSE06-D3(BJ) single points on 3 structures in our DFT code, with a search for lower electronic states (163 atoms): 74 s on one H200.", "r²SCAN+rVV10 force constants by finite differences in our DFT code, 4 runs (158 to 163 atoms): 538 to 998 s each on 16 vCPUs (AMD EPYC).", "r²SCAN+rVV10 force constants by finite differences in our DFT code (5 atoms): 58 s on 8 vCPUs (AMD EPYC).", "single points of a molecule or a capped cluster in HSE06-D3(BJ), ωB97M-V, r²SCAN+rVV10, in a triple-zeta basis, in our DFT code, 5 runs (5 to 26 atoms): 3 to 53 s each on 8 vCPUs (AMD EPYC, Intel Xeon).", "CCSD(T) of a molecule or a capped cluster in a triple-zeta basis, with MP2 in a quadruple-zeta one, in our DFT code, 4 runs (21 to 26 atoms): 115 to 173 s each on 32 vCPUs (AMD EPYC, Intel Xeon).", "CCSD(T) of a molecule or a capped cluster in a triple-zeta basis, with MP2 in a quadruple-zeta one, in our DFT code (5 atoms): 5 s on 8 vCPUs (AMD EPYC)."]}